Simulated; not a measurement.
{"property": "structure and energy of a dislocation's core", "host": "Pt", "host_structure": "fcc", "dislocation": "1/2⟨110⟩ edge dislocation", "burgers_vector": "1/2⟨110⟩, 2.77 Å long", "line": "⟨112⟩", "glide_plane": "{111}", "series": "The 1/2⟨110⟩ edge dislocation by host and by form, and the dislocations of Pt.", "cell": "A periodic cell of 372 atoms, 4.8 Å long along the line, has two straight dislocations of opposite sign. Each lies 25 Å from the nearest other, and the cell was strained to cancel its mean normal stresses across the line, which leaves shear stresses of up to 0.5 GPa. Like dislocations repeat every 43 Å on a glide plane, which makes a split or spread core narrower than a lone one.", "method": "Plane-wave PAW DFT, at 0 K, with no vibrations or spin–orbit coupling. Every run has a cutoff of 330 eV (the middle of its fade, and below the program's default for many elements), with the DFT code's larger frozen core for Pt, and Gaussian smearing of 0.25 eV. PBEsol relaxed the structures, at its own lattice. The values in r²SCAN and RPBE are single points on those, scaled to each one's own volume. Each supercell's energy follows the DFT code's search for lower electronic states, magnetic ones included. Forces are under 0.005 eV/Å on a 1×1×4 k-mesh that is shifted by a quarter step. The final energies are on nine shifted meshes, of 1×1×8 in PBEsol, r²SCAN and RPBE. Their mean stands for one with 3×3 points across the line, and twice as many along it as each has.", "search": "Classical potentials, fitted to other crystals of this sort or to this one, relaxed 60 starts from elasticity, some after heating. DFT relaxed 2 of their lowest results. Only neutral cells of this period were tried.", "definition": "Energies are for each Å of one dislocation, as the mean of the two. The excess is over the same atoms in the perfect crystal, and depends on this cell. The core's energy is that less the array's anisotropic elastic energy, for unsplit dislocations with a core radius of b. So it includes the splitting, whose width this cell sets. The excess volume is the cell's over the crystal's for the same atoms, at the crystal's length along the line. It includes the change that would cancel the final meshes' mean normal stresses across the line, by linear elasticity.", "known_errors": "Three cores were compared with electron micrographs, within a check that failed on semiconductors. r²SCAN makes Al's Lomer core compact, as seen. In PBEsol, Ti's prismatic edge is 7% too narrow, and the partials of Al's 60° dislocation are 24% too far apart (18–36% by other fits, with 30% allowed). Energies, bond lengths and all other cores, including every bcc one, are unchecked. In 8 split or spread cores, a cell with about a third fewer atoms raised the core's energy by 0.02 eV/Å (13%) on average, so a lone dislocation's is probably much lower, as the cell squeezes the splitting. Those tests of size had coarser k-meshes. The structure and its widths are from the relaxation's coarse mesh. In 58 tests of r²SCAN, PBEsol and RPBE on small cells, these settings gave forces within 0.5% of those at 600 eV with the default cores.", "excess_energy_eV_per_ang": {"PBEsol": 0.842, "r²SCAN": 0.717, "RPBE": 0.676}, "agreement": "They span 0.166 eV/Å, or 22% of their mean size.", "in_PBEsol": {"core_energy_eV_per_ang": 0.098, "elastic_energy_eV_per_ang": 0.744, "prefactor_K_eV_per_ang": 0.45, "excess_volume_ang3_per_ang": 3.9, "crystal": {"lattice_ang": {"a": 3.92}, "stiffness_GPa": {"C11": 358, "C12": 249, "C44": 88}}}, "structure_in_PBEsol": {"about": "z is along the line, and y normal to {111}. The atoms nearest to a core are given as element, x, y and z in Å from its middle, and Löwdin charge in e (less the cell's mean).", "cell_ang": [[43.4, 0.0, 0.0], [0.07, 27.06, 2.4], [0.0, 0.0, 4.8]], "one of the two cores": {"atoms_unlike_the_crystal's_by_common_neighbour_analysis_in_4.80_ang_of_line": {"hcp": 6, "other": 8}, "least_and_greatest_Voronoi_volume_percent_over_the_crystal's": [-1.6, 8.3], "x_ang_at_which_the_edge_component's_slip_reaches_10_25_50_75_and_90_percent": [-8.7, -4.0, -0.1, 3.9, 8.7], "atoms": ["Pt -0.21 -0.96 2.20 -0.01", "Pt 1.09 -0.97 4.61 -0.01", "Pt -1.51 -0.97 4.62 0.00", "Pt 2.40 -0.98 2.25 0.00", "Pt -2.82 -0.96 2.27 0.00", "Pt 3.71 -0.95 4.70 0.00", "Pt -0.24 1.33 3.59 -0.01", "Pt 1.33 1.33 1.15 -0.01", "Pt -4.13 -0.92 4.71 0.00", "Pt -1.82 1.34 1.13 -0.01", "Pt 2.92 1.35 3.44 -0.01", "Pt 5.03 -0.89 2.34 0.00", "Pt -5.45 -0.85 2.35 0.00", "Pt -3.39 1.38 3.42 -0.01", "Pt 4.44 1.39 0.96 -0.01", "Pt 6.36 -0.83 4.77 0.00", "Pt -6.79 -0.78 4.78 0.00", "Pt -4.90 1.42 0.94 -0.01", "Pt 5.91 1.44 3.31 0.00", "Pt 7.70 -0.76 2.40 0.00", "Pt -8.14 -0.70 2.40 0.00", "Pt -6.37 1.48 3.30 0.00", "Pt 9.06 -0.68 0.02 0.00", "Pt 7.37 1.50 0.89 0.00", "Pt -9.50 -0.63 0.02 0.00", "Pt -7.82 1.55 0.88 0.00", "Pt 10.43 -0.61 2.43 0.00", "Pt 8.80 1.57 3.27 0.00", "Pt -10.86 -0.55 2.42 0.00", "Pt -9.25 1.62 3.26 0.00", "Pt 11.80 -0.54 0.03 0.00", "Pt 10.22 1.64 0.85 0.00", "Pt -12.24 -0.47 0.03 0.00", "Pt -10.67 1.70 0.85 0.00", "Pt -0.22 -3.31 3.90 0.00", "Pt 1.12 -3.31 1.50 0.00", "Pt -1.56 -3.30 1.51 0.00", "Pt 13.18 -0.47 2.43 0.00", "Pt 2.47 -3.29 3.92 0.00", "Pt -2.91 -3.27 3.92 -0.01"]}}, "run_times": ["PBEsol relaxations of a clean dipole's atoms and cell, in the DFT code, 2 runs (372 atoms): 141 to 143 s each on one H200.", "PBEsol single point of a clean dipole, with a search for lower electronic states, in the DFT code, 9 runs (372 atoms): 147 to 160 s each on one H100.", "r²SCAN single point of a clean dipole, with a search for lower electronic states, in the DFT code, 9 runs (372 atoms): 283 to 300 s each on one H100.", "RPBE single point of a clean dipole, with a search for lower electronic states, in the DFT code, 9 runs (372 atoms): 156 to 161 s each on one H100."]}